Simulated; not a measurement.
{"formula": "TiFe6Ge6", "space_group": "P6/mmm", "property": "surface energy and work function", "of": {"face": "(0 0 0 1)", "terminations": ["2 Ge, with Ge at 1.37 Å beneath it as cut", "Ge, with 3 Fe at 0.66 Å beneath it as cut"]}, "method": {"name": "r²SCAN on a slab", "program": "dft", "known_error": "In our r²SCAN tests on four faces of Fe and Ni, work functions were 0.25 to 1.0 eV too low, and Fe's mean surface energy matched measurement; other magnets' are untested."}, "notes": ["The slab was started in the crystal's magnetic order, and no other was tried at the face.", "The surface stress is rough: in our test on one face of a metal, it went from 0.8 to 1.9 N/m with the mesh and the thickness.", "The moments are sizes, for each element's outermost atoms, however deep those lie. Each is within a sphere whose radius is about 0.4 of its atom's shortest bond, so a change in that bond at the face changes the value by that alone.", "The cut breaks 27.4 Fe–Ge (2.49 Å) and 4.6 Ge–Ge (2.73 Å) bonds per nm², for the two new faces together.", "The slab's two sides differ, so its energy and stress are their means, and any pair of numbers is in the order of the terminations.", "The slab is bare and stoichiometric. A learned potential (PET-OMat) chose its cut and starting positions, from which r²SCAN relaxed it, with its middle held. A reconstruction may have been missed, and no other thickness was tried.", "The remaining notes are on the crystal's structure and ground state.", "r²SCAN puts the magnetic metals Cr, Fe and Co too low in energy beside many of their compounds, so one that has been made can seem unstable, most of all where that element is among its competing phases.", "r²SCAN can give a metal moments that are too large, or that the real one lacks, and can choose the wrong order."], "structure": {"cell": {"a": 5.024, "c": 8.077}, "sites": [["Ti", "1a", 0, 0, 0], ["Fe", "6i", 0.5, 0, 0.2494], ["Ge", "2c", "1/3", "2/3", 0], ["Ge", "2d", "1/3", "2/3", 0.5], ["Ge", "2e", 0, 0, 0.3308]], "relaxed_in": "r²SCAN", "starting_structure": "a calculated one from the Materials Project", "slab": {"atoms": 26, "thickness_A": 16.2, "surface_cell": {"a": 5.02, "b": 5.02, "gamma": 120.0}}}, "values": {"mean_surface_energy_J_per_m2": 1.28, "work_function_eV": [5.03, 5.12], "mean_tensile_surface_stress_averaged_over_directions_N_per_m": 2.7, "outer_atoms_move_out_from_slab_middle_A": [{"Ge": 0.17}, {"Ge": 0.03}], "moment_within_spheres_of_topmost_atoms_μB": [{"Fe": 2.61}, {"Fe": 2.85}], "their_moment_within_spheres_in_the_crystal_μB": [{"Fe": 2.51}, {"Fe": 2.51}]}, "ground_state": {"method": "r²SCAN", "program": "dft", "energy_above_hull_meV_per_atom": 7, "magnetic_order": "antiferromagnetic"}, "notes_on_the_results": {"notes": ["Another cut of this face gives 1.36 J/m²."]}, "run_times": {"this_property": ["The learned potential PET-OMat, first guess at the structure, which DFT may not use (13 atoms): 7 s on 4 vCPUs (Intel Xeon).", "The learned potential PET-OMat, screening and relaxations of candidate slabs, 3 runs (at most 96 atoms): from 62 s (1 face) to 3.2 min (12 faces) on 16 vCPUs (AMD EPYC), summing to 5.6 min.", "r²SCAN relaxation in a fixed cell, 4 runs (spin-polarised, cell with vacuum): from 37 s (26 atoms, 64 k-points, 4 steps) to 3.9 min (39 atoms, 40 k-points, 6 steps) on 16 vCPUs (AMD EPYC), summing to 11 min.", "r²SCAN single point, 8 runs (spin-polarised): from 22 s (13 atoms, 1,089 k-points) to 3.7 min (39 atoms, 66 k-points, cell with vacuum) on 16 vCPUs (AMD EPYC), summing to 16 min.", "Together these used 8.8 vCPU-hours.", "These runs were for 4 cuts of its faces together."]}}